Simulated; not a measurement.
{"formula": "Ca3Cu8Ga3", "space_group": "C2/m", "property": "electric field gradients and quadrupole couplings", "method": {"name": "r²SCAN", "program": "dft", "known_error": "In our tests on 74 crystals, 83 quadrupole couplings of various elements lay typically 10% from the measured ones, and within 25% four times in five, though small ones can be far off."}, "notes": ["The gradients are for atoms at rest. Vzz is the tensor's principal value of largest size. A coupling is the size of eQVzz/h, for the isotope's tabulated quadrupole moment Q (Stone, IAEA, INDC(NDS)-0833, 2021). A site's number counts its element's sites in the structure's order."], "caution": "Some of these results are doubtful; see the notes after them.", "structure": {"cell": {"a": 15.044, "b": 4.197, "c": 8.81, "beta": 124.23}, "sites": [["Ca", "2a", 0, 0, 0], ["Ca", "4i", 0.304, 0, 0.3202], ["Cu", "4i", 0.1185, 0, 0.3928], ["Cu", "4i", 0.1221, 0, 0.8352], ["Cu", "4i", 0.3338, 0, 0.694], ["Cu", "4i", 0.4977, 0, 0.2948], ["Ga", "2c", 0, 0, 0.5], ["Ga", "4i", 0.3249, 0, 0.9802]], "relaxed_in": "r²SCAN", "starting_structure": "a calculated one from the Alexandria database"}, "values": {"sites": {"Ca1": {"Vzz_1e21_V_per_m2": 1.5, "asymmetry": 0.71, "isotope": "43Ca", "quadrupole_coupling_size_MHz": 1.48, "highest_NQR_line_MHz": 0.3}, "Ca2": {"Vzz_1e21_V_per_m2": -0.64, "asymmetry": 0.96, "isotope": "43Ca", "quadrupole_coupling_size_MHz": 0.633, "highest_NQR_line_MHz": 0.122}, "Cu1": {"Vzz_1e21_V_per_m2": 4.21, "asymmetry": 0.78, "Vzz_axis": "at 65° to its shortest bond (to Ga)", "isotope": "63Cu", "quadrupole_coupling_size_MHz": 22.4, "highest_NQR_line_MHz": 12.3}, "Cu2": {"Vzz_1e21_V_per_m2": 3.87, "asymmetry": 0.96, "Vzz_axis": "at 71° to its shortest bond (to Ga)", "isotope": "63Cu", "quadrupole_coupling_size_MHz": 20.6, "highest_NQR_line_MHz": 11.8}, "Cu3": {"Vzz_1e21_V_per_m2": -2.48, "asymmetry": 0.67, "Vzz_axis": "at 58° to its shortest bond (to Cu)", "isotope": "63Cu", "quadrupole_coupling_size_MHz": 13.2, "highest_NQR_line_MHz": 7.07}, "Cu4": {"Vzz_1e21_V_per_m2": 3.85, "asymmetry": 0.17, "Vzz_axis": "along c", "isotope": "63Cu", "quadrupole_coupling_size_MHz": 20.5, "highest_NQR_line_MHz": 10.3}, "Ga1": {"Vzz_1e21_V_per_m2": 3.88, "asymmetry": 0.65, "isotope": "69Ga", "quadrupole_coupling_size_MHz": 16.0, "highest_NQR_line_MHz": 8.56}, "Ga2": {"Vzz_1e21_V_per_m2": 5.69, "asymmetry": 0.85, "isotope": "69Ga", "quadrupole_coupling_size_MHz": 23.5, "highest_NQR_line_MHz": 13.1}}}, "ground_state": {"method": "r²SCAN", "program": "dft", "energy_above_hull_meV_per_atom": 53, "magnetic_order": "none"}, "notes_on_the_results": {"notes": ["By Löwdin's projections, Cu1's d orbitals hold 9.77 electrons, and dxy + dx²−y² − (dxz + dyz)/2 − dz² is −0.02, with z along the axis of Vzz; Cu2's d orbitals hold 9.72 electrons, and dxy + dx²−y² − (dxz + dyz)/2 − dz² is −0.02, with z along the axis of Vzz; Cu4's d orbitals hold 9.75 electrons, and dxy + dx²−y² − (dxz + dyz)/2 − dz² is −0.02, with z along the axis of Vzz. These counts move charge from anions to cations, so they compare only between sites with like neighbours, and to about 0.03 electron. A positive imbalance makes Vzz more positive, but uneven p orbitals, which aren't counted, often outweigh it.", "At Ca1, Ca2, Ga1 and Ga2, a coarser mesh of k-points may change the gradient by up to a quarter, or by 0.04 × 10²¹ V/m² where it is small.", "Where the asymmetry is near 1, Vzz's sign and axis say little."]}, "run_times": {"this_property": ["r²SCAN single point with electric field gradients, 2 runs (14 atoms): 29 s (400 k-points) and 58 s (882 k-points) on 16 vCPUs (Intel Xeon).", "r²SCAN single point (14 atoms, 400 k-points): 43 s on 16 vCPUs (Intel Xeon).", "Together these used 35 vCPU-minutes."]}}